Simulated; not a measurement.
{"formula": "Li4BaB2N4", "space_group": "P-1", "property": "spin–orbit splittings at the band edges", "method": {"name": "r²SCAN with spin–orbit coupling", "program": "dft", "known_error": "In our tests on 11 semiconductors with no atom heavier than tellurium, r²SCAN's split-off energies were typically 5% under the measured ones (in Carrier and Wei, arXiv:cond-mat/0403409), while its gaps are usually too narrow, and its spin splittings have had only one test against measurement (Sakano et al., arXiv:1205.3005)."}, "notes": ["The bands, and so the gap, were made self-consistent with spin–orbit coupling, with no atom moved.", "The crystal has an inversion, which with time reversal keeps every level twofold, so no band's spins are split.", "Coordinates of k are in the reciprocal axes of the conventional cell.", "The remaining notes are on the crystal's structure and ground state.", "The gap in r²SCAN is typically 20 to 30% too narrow, by our tests."], "values": {"r²SCAN_gap_without_the_coupling_eV": 3.63, "r²SCAN_gap_with_the_coupling_eV": 3.63, "valence_top_at": "zone-boundary point k = (0.5, 0, 0)", "conduction_bottom_at": "near k = (0.02, 0, −0.38)", "valence_spin_splitting_meV": 0, "valence_spin_splitting_coefficient_α_eV_Å": 0, "conduction_spin_splitting_meV": 0, "conduction_spin_splitting_coefficient_α_eV_Å": 0}, "structure": {"cell": {"a": 5.319, "b": 5.835, "c": 8.572, "alpha": 80.66, "beta": 73.96, "gamma": 89.78}, "sites": [["Li", "2i", 0.0401, 0.1671, 0.3885], ["Li", "2i", 0.1637, 0.5734, 0.8687], ["Li", "2i", 0.1687, 0.9858, 0.8668], ["Li", "2i", 0.4375, 0.832, 0.6081], ["Ba", "2i", 0.3401, 0.6868, 0.251], ["B", "2i", 0.2084, 0.3422, 0.6029], ["B", "2i", 0.3032, 0.225, 0.0933], ["N", "2i", 0.136, 0.2469, 0.0012], ["N", "2i", 0.1919, 0.5637, 0.6222], ["N", "2i", 0.2032, 0.1148, 0.5955], ["N", "2i", 0.4767, 0.205, 0.1809]], "relaxed_in": "r²SCAN", "starting_structure": "a calculated one from the Open Quantum Materials Database"}, "ground_state": {"method": "r²SCAN", "program": "dft", "energy_above_hull_meV_per_atom": 0, "magnetic_order": "none"}, "notes_on_the_results": {"notes": ["Without the coupling, neither edge is a threefold level that lies clear of the other bands, so no split-off energy is given."]}, "run_times": {"this_property": ["r²SCAN+SOC single point with band energies (22 atoms, 50 k-points, with a search for the band edges over many further k-points): 14 s on 16 vCPUs (AMD EPYC)."]}}